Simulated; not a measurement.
{"formula": "Tm2O3", "space_group": "Ia-3", "property": "effective masses", "method": {"name": "r²SCAN without spin–orbit coupling or phonons, as the bare bands' conductivity masses, averaged over each edge's carriers at 300 K", "program": "Our DFT code and BoltzTraP2 26.3.1"}, "notes": ["The distance to the next band is the least at one k-point, among the states within 0.1 eV of the edge.", "Real 4f levels, which are left out, can lie within the gap, and then take the place of a band edge.", "Coordinates of k are in the reciprocal axes of the conventional cell.", "The remaining notes are on the crystal's structure and ground state.", "Tm is calculated as trivalent, with its 4f electrons held in the core, so their moment and levels are left out. Its PAW file is pslibrary's, regenerated with an added f projector that was set by agreement with VASP.", "Tm's empty 4f level may really lie below the conduction band, and narrow the gap.", "The gap in r²SCAN is usually too narrow, unless a real 4f level lies inside it."], "caution": "Some of these results are doubtful; see the notes after them.", "values": {"electron_mass_mₑ": 0.48, "electron_density_of_states_mass_mₑ": 0.47, "effective_density_of_conduction_states_at_300_K_per_cm3": 8.1e+18, "conduction_bottom_at": "Γ", "distance_to_the_next_conduction_band_eV": 0.78, "hole_mass_mₑ": 4.2, "hole_density_of_states_mass_mₑ": 13, "effective_density_of_valence_states_at_300_K_per_cm3": 1.1e+21, "valence_top_at": "near k = (0.4, 0, 0)", "distance_to_the_next_valence_band_eV": 0.0}, "structure": {"cell": {"a": 10.385}, "sites": [["Tm", "8a", 0, 0, 0], ["Tm", "24d", 0.2833, 0, 0.25], ["O", "48e", 0.0979, 0.1412, 0.6299]], "relaxed_in": "r²SCAN", "starting_structure": "a measured one from the Crystallography Open Database"}, "ground_state": {"method": "r²SCAN", "program": "our DFT code", "energy_above_hull_meV_per_atom": 0, "magnetic_order_without_4f_moments": "none"}, "notes_on_the_results": {"notes": ["The remaining notes are on the crystal's structure and ground state.", "Learned potentials relaxed some other structures of this formula and put them higher, and DFT didn't calculate them, so one may still be lower."], "on_the_method": {"known_error": "We have no test on bands as narrow as its holes', whose masses depend strongly on the functional, and whose real carriers often hop as small polarons."}}, "run_times": {"this_property": ["Our DFT code, r²SCAN single point with band energies, 6 runs (40 atoms, 3×3×3 k-mesh): from 11 s (bands at 11 k-points) to 79 s (bands at 320 k-points) on 16 vCPUs (AMD EPYC), summing to 4.0 min.", "Our DFT code, r²SCAN single point with band energies (40 atoms, 3×3×3 k-mesh, bands at 1 k-point): 18 s on 4 vCPUs (AMD EPYC).", "BoltzTraP2, band interpolation and Boltzmann transport (40 atoms, 14 bands, 293 irreducible k-points): 9 s on 4 vCPUs (AMD EPYC).", "Together these used 66 vCPU-minutes."]}}